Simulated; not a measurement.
{"formula": "Cs2CdZnP2", "space_group": "Ibam", "property": "band gap", "method": {"name": "HSE06, without phonons or spin–orbit coupling, but for the values that name the coupling", "program": "dft", "known_error": "In our tests on 27 semiconductors to which it gave under 1 eV, HSE06 missed the measured gap by 0.2 eV on average."}, "notes": ["Coordinates of k are in the reciprocal axes of the conventional cell."], "structure": {"cell": {"a": 6.212, "b": 17.094, "c": 6.189}, "sites": [["Cs", "8j", 0.2424, 0.1761, 0], ["Cd", "4a", 0, 0, 0.25], ["Zn", "4b", 0.5, 0, 0.25], ["P", "8j", 0.2275, 0.4167, 0]], "relaxed_in": "r²SCAN+rVV10", "starting_structure": "a calculated one from the Alexandria database"}, "values": {"band_gap_eV": 0.93, "gap_type": "indirect", "valence_top_at": "zone-boundary point k = (0, 1, 0)", "conduction_bottom_at": "Γ", "least_direct_gap_eV": 0.96, "least_direct_gap_at": "Γ", "band_gap_with_spin_orbit_eV": 0.92}, "ground_state": {"method": "r²SCAN+rVV10", "program": "dft", "energy_above_hull_meV_per_atom": 23, "band_gap_eV": 0.48, "magnetic_order": "none"}, "notes_on_the_results": {"notes": ["The gap with spin–orbit coupling is HSE06's, less the 0.01 eV that the coupling takes from the gap in r²SCAN on this structure."]}, "run_times": {"this_property": ["HSE06 single point (12 atoms, 64 k-points): 41 s on 16 vCPUs (Intel Xeon).", "r²SCAN single point, 2 runs (12 atoms): 11 s (32 k-points) and 20 s (120 k-points) on 4 vCPUs (Intel Xeon).", "r²SCAN single point with band energies (12 atoms, 64 k-points, bands at 93 k-points): 14 s on 16 vCPUs (Intel Xeon).", "r²SCAN single point with band energies (12 atoms, 64 k-points, bands at 8 k-points): 13 s on 4 vCPUs (Intel Xeon).", "r²SCAN+SOC single point with band energies (12 atoms, 72 k-points, with a search for the band edges over many further k-points): 19 s on 16 vCPUs (Intel Xeon).", "Together these used 23 vCPU-minutes.", "Of these, the runs added for a study of the band edges with spin–orbit coupling (methods run: r²SCAN, r²SCAN+SOC) used 12 vCPU-minutes.", "A calculation may also rest on runs that weren't added for it."]}}